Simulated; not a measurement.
{"formula": "CaGa3Ge", "space_group": "Cm", "property": "orbital make-up of the electronic states", "method": {"name": "r²SCAN, with Löwdin's projections of the states", "program": "our DFT code", "known_error": "In our tests on 61 crystals, our DFT code and VASP agreed within 0.05 eV on a centre and 1 point on a share nine times in ten, but another choice of orbitals often changes a share by 10 to 60% of itself, and typically moves a centre by 0.1 eV, or by 0.3 for an early metal's d and 0.7 for a metal's p."}, "notes": ["Our DFT code projects the states on free atoms' orbitals, made orthogonal by Löwdin's method, and our own script averages over energy, so counts and shares are approximate.", "A shell's centre is the mean energy of the middle 80% of its filled states, over all its element's atoms, and its marks are the means around their 10% and 90% points. Its count includes its share of the bonds, so a formally empty shell has one too.", "Energies are from the Fermi level, and states are counted down to −17 eV. A shell may have gaps between its marks, so its centre is a mean and needn't be a level. Weight in a distant band can pull a mark far out, and the centre too.", "Densities of states are of both spins, and are converged to about 5%, except beside narrow peaks and in dips. Those at the Fermi level are averaged over about 0.1 eV, so beside a steep edge they take in its tail.", "The rest of the states lies in shells that aren't named, such as most elements' outer s, or in no orbital, as between the atoms. Most metals' empty p shells aren't projected on, so their neighbours' counts and shares take in part of that weight.", "The empty d shell of Ca is projected on for the shares, and not for the counts.", "The d shell of Ca is wide enough to take in part of the neighbours' states, so its weight at the Fermi level can be too high."], "values": {"filled_shells": {"Ga 4s": {"electrons_per_atom": 1.1, "centre_eV": -6.76, "lower_mark_eV": -10.7, "upper_mark_eV": -2.1}, "Ga 4p": {"electrons_per_atom": 2.2, "centre_eV": -3.97, "lower_mark_eV": -9.3, "upper_mark_eV": -1.0}, "Ge 4s": {"electrons_per_atom": 1.4, "centre_eV": -8.75, "lower_mark_eV": -11.1, "upper_mark_eV": -3.2}, "Ge 4p": {"electrons_per_atom": 3.0, "centre_eV": -3.33, "lower_mark_eV": -7.2, "upper_mark_eV": -1.1}}, "states_at_the_fermi_level_per_eV_per_atom": 0.23, "mean_states_per_eV_per_atom_in_ranges_from_the_fermi_level": {"−1.5 to 0 eV": 0.28, "−0.3 to 0 eV": 0.2, "0 to 0.3 eV": 0.3, "0 to 1.5 eV": 0.42}, "shares_at_the_fermi_level_percent": {"Ga 4p": 41, "Ca 3d": 20, "Ge 4p": 16, "Ga 4s": 13, "Ge 4s": 5, "the rest": 4}, "states_at_the_fermi_level_per_eV_per_atom_of_its_element": {"Ca 3d": 0.24, "Ga 4s": 0.051, "Ga 4p": 0.16, "Ge 4s": 0.058, "Ge 4p": 0.19}}, "structure": {"cell": {"a": 6.39, "b": 5.8, "c": 5.879, "beta": 107.99}, "sites": [["Ca", "2a", 0, 0, 0], ["Ga", "2a", 0.4005, 0, 0.7735], ["Ga", "4b", 0.0216, 0.22, 0.5077], ["Ge", "2a", 0.6072, 0, 0.2167]], "relaxed_in": "r²SCAN", "starting_structure": "a calculated one from the Alexandria database"}, "ground_state": {"method": "r²SCAN", "program": "our DFT code", "energy_above_hull_meV_per_atom": 84, "magnetic_order": "none"}, "notes_on_the_results": {"notes": ["Within 1.5 eV of the Fermi level the density of states, per eV and atom and averaged over about 0.1 eV, is highest (0.64) at +1.20 eV. Within 1.5 eV of the Fermi level it is lowest (0.18) at −0.30 eV."]}, "run_times": {"this_property": ["Our DFT code, r²SCAN single point with density of states, 2 runs (5 atoms, 567 k-points, 3,072-point k-mesh for the density of states): 23 to 35 s each on 16 vCPUs (AMD EPYC).", "Of these, the runs added for the analysis of the shells (methods run: r²SCAN) used 9.3 vCPU-minutes.", "Of these, the runs added for the analysis of the Fermi level (methods run: r²SCAN) used 6.1 vCPU-minutes.", "A calculation may also rest on runs that weren't added for it."]}}